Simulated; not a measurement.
{"material": "amorphous Be₂Nb₂O₇ on 4H-SiC", "family": "amorphous insulators on GaN and silicon carbide", "design": {"channel": "4H-SiC", "host": "Nb", "guest": "Be", "share": 0.5, "nitrogen": 0}, "what": "one periodic stack of amorphous Be₂Nb₂O₇ and 4H-SiC(0001), with two interfaces", "formula": "Be20Nb20C120H24O82Si120", "method": "Quenched from the melt with the learned potential PET-MAD, and partly relaxed in r²SCAN with the channel's inner planes held. The barriers use this stack's line-up, HSE06 edges for the channel, and dielectric-dependent PBE0 edges for the vibrating glass. The channel is two mirrored halves, whose backs are capped with hydrogen and face each other across a gap.", "check_against_measurements": {"summary": "Barriers for holes were compared with 18 photoemission values from three groups, mostly of simple oxides on GaN. A change of insulator within one group's values was 0.63 eV off, against 1.03 eV for predicting no change, but among the metal oxides alone it was hardly better than predicting no change. Barriers for electrons failed the same check (1.6 eV off, no better than no change), and oxynitrides, the interface's own dipole and the other properties are unchecked.", "properties": {"barrier for holes": {"bar": "missed, with an error in a change of 0.63 eV, where 0.5 was allowed and predicting no change gives 1.03", "least_change_taken_as_resolved": "0.65 eV"}}, "failed": {"barrier for electrons": "an error in a change of 1.63 eV, against a bar of 0.50 and 1.60 for predicting no change"}}, "known_limit": "Against 12 measured cases on GaN and SiC, ten of this method's conduction edges were within about 0.8 eV, as often high as low. MgO's was about 3 eV too low, and that of an oxide of Al and Ti 1.5 eV too high. So a change in the barrier for electrons between insulators was no better than predicting none.", "caveats": ["By our own rule, a cell is partly crystallised if its cations' strongest Bragg peak is over half a perfect crystal's. Glassy ones have 0.15 to 0.4 of it, and some lie between.", "The hybrid's gaps of these glasses can miss those of real films by about 2 eV either way. Silica's is 9.9 eV against a measured 8.9 (Afanas'ev and Stesmans, 2000), and MgO's barriers on GaN are 2.3 eV for holes and 0.1 for electrons, against a measured 1.2 and 2.8 (Supardan and colleagues, 2019)."], "quench_ps": 14.4, "partly_crystallised": false, "strongest_bragg_peak_of_the_cations": 0.189, "barriers_ev": {"electrons": -0.6, "holes": 3.021}, "r2scan_gap_at_one_k_point_ev": 1.559, "largest_force_left_ev_angstrom": 0.153, "structure_from_learned_potential": {"lattice_angstrom": [[9.228, 5.328, 0.0], [-9.228, 5.328, 0.0], [0.0, 0.0, 45.6]], "sites_fractional": [["Si", 0.004, 0.5049, 0.6014], ["Si", 0.1661, 0.837, 0.5999], ["Si", 0.9999, 1.0, 0.6015], ["Si", 0.1685, 0.3355, 0.6016], ["Si", 0.333, 0.6741, 0.6016], ["Si", 0.3341, 0.1728, 0.5998], ["Si", 0.5006, 0.5039, 0.6005], ["Si", 0.6651, 0.8364, 0.6004], ["Si", 0.496, 0.0053, 0.6017], ["Si", 0.6667, 0.3357, 0.6029], ["Si", 0.828, 0.669, 0.6018], ["Si", 0.8331, 0.1671, 0.6007], ["C", 0.168, 0.6718, 0.5865], ["C", 0.332, 0.0045, 0.5864], ["C", 0.1653, 0.1679, 0.5871], ["C", 0.3331, 0.5053, 0.5878], ["C", 0.4998, 0.8397, 0.5876], ["C", 0.5026, 0.3381, 0.5867], ["C", 0.6646, 0.6697, 0.5866], ["C", 0.834, 0.0011, 0.5872], ["C", 0.666, 0.169, 0.5881], ["C", 0.8326, 0.5025, 0.5888], ["C", 0.9974, 0.8328, 0.5873], ["C", 0.0006, 0.3345, 0.5878], ["Si", 0.167, 0.6675, 0.5457], ["Si", 0.3332, 0.0008, 0.5456], ["Si", 0.1662, 0.1667, 0.5459], ["Si", 0.3331, 0.5011, 0.5462], ["Si", 0.4998, 0.8346, 0.5461], ["Si", 0.5009, 0.3343, 0.5458], ["Si", 0.6662, 0.6669, 0.5457], ["Si", 0.8336, 0.0001, 0.5459], ["Si", 0.6662, 0.167, 0.5463], ["Si", 0.8327, 0.5002, 0.5467], ["Si", 0.9993, 0.8329, 0.5459], ["Si", 0.0003, 0.3334, 0.5462], ["C", 0.1667, 0.5, 0.5321], ["C", 0.3333, 0.8333, 0.5321], ["C", 0.1667, 1.0, 0.5321], ["C", 0.3333, 0.3333, 0.5321], ["C", 0.5, 0.6667, 0.5321], ["C", 0.5, 0.1667, 0.5321], ["C", 0.6667, 0.5, 0.5321], ["C", 0.8333, 0.8333, 0.5321], ["C", 0.6667, 1.0, 0.5321], ["C", 0.8333, 0.3333, 0.5321], ["C", 0.0, 0.6667, 0.5321], ["C", 0.0, 0.1667, 0.5321], ["Si", 0.1667, 0.5, 0.4905], ["Si", 0.3333, 0.8333, 0.4905], ["Si", 0.1667, 1.0, 0.4905], ["Si", 0.3333, 0.3333, 0.4905], ["Si", 0.5, 0.6667, 0.4905], ["Si", 0.5, 0.1667, 0.4905], ["Si", 0.6667, 0.5, 0.4905], ["Si", 0.8333, 0.8333, 0.4905], ["Si", 0.6667, 1.0, 0.4905], ["Si", 0.8333, 0.3333, 0.4905], ["Si", 0.0, 0.6667, 0.4905], ["Si", 0.0, 0.1667, 0.4905], ["C", 0.1667, 0.6667, 0.4767], ["C", 0.3333, 0.0, 0.4767], ["C", 0.1667, 0.1667, 0.4767], ["C", 0.3333, 0.5, 0.4767], ["C", 0.5, 0.8333, 0.4767], ["C", 0.5, 0.3333, 0.4767], ["C", 0.6667, 0.6667, 0.4767], ["C", 0.8333, 0.0, 0.4767], ["C", 0.6667, 0.1667, 0.4767], ["C", 0.8333, 0.5, 0.4767], ["C", 0.0, 0.8333, 0.4767], ["C", 0.0, 0.3333, 0.4767], ["Si", 0.1667, 0.6667, 0.4353], ["Si", 0.3333, 0.0, 0.4353], ["Si", 0.1667, 0.1667, 0.4353], ["Si", 0.3333, 0.5, 0.4353], ["Si", 0.5, 0.8333, 0.4353], ["Si", 0.5, 0.3333, 0.4353], ["Si", 0.6667, 0.6667, 0.4353], ["Si", 0.8333, 0.0, 0.4353], ["Si", 0.6667, 0.1667, 0.4353], ["Si", 0.8333, 0.5, 0.4353], ["Si", 0.0, 0.8333, 0.4353], ["Si", 0.0, 0.3333, 0.4353], ["C", 1.0, 0.5, 0.4216], ["C", 0.1667, 0.8333, 0.4216], ["C", 0.0, 0.0, 0.4216], ["C", 0.1667, 0.3333, 0.4216], ["C", 0.3333, 0.6667, 0.4216], ["C", 0.3333, 0.1667, 0.4216], ["C", 0.5, 0.5, 0.4216], ["C", 0.6667, 0.8333, 0.4216], ["C", 0.5, 1.0, 0.4216], ["C", 0.6667, 0.3333, 0.4216], ["C", 0.8333, 0.6667, 0.4216], ["C", 0.8333, 0.1667, 0.4216], ["Si", 1.0, 0.5, 0.3801], ["Si", 0.1667, 0.8333, 0.3801], ["Si", 0.0, 0.0, 0.3801], ["Si", 0.1667, 0.3333, 0.3801], ["Si", 0.3333, 0.6667, 0.3801], ["Si", 0.3333, 0.1667, 0.3801], ["Si", 0.5, 0.5, 0.3801], ["Si", 0.6667, 0.8333, 0.3801], ["Si", 0.5, 1.0, 0.3801], ["Si", 0.6667, 0.3333, 0.3801], ["Si", 0.8333, 0.6667, 0.3801], ["Si", 0.8333, 0.1667, 0.3801], ["C", 0.1667, 0.6667, 0.3663], ["C", 0.3333, 0.0, 0.3663], ["C", 0.1667, 0.1667, 0.3663], ["C", 0.3333, 0.5, 0.3663], ["C", 0.5, 0.8333, 0.3663], ["C", 0.5, 0.3333, 0.3663], ["C", 0.6667, 0.6667, 0.3663], ["C", 0.8333, 0.0, 0.3663], ["C", 0.6667, 0.1667, 0.3663], ["C", 0.8333, 0.5, 0.3663], ["C", 0.0, 0.8333, 0.3663], ["C", 0.0, 0.3333, 0.3663], ["H", 0.1667, 0.6667, 0.3428], ["H", 0.3333, 0.0, 0.3428], ["H", 0.1667, 0.1667, 0.3428], ["H", 0.3333, 0.5, 0.3428], ["H", 0.5, 0.8333, 0.3428], ["H", 0.5, 0.3333, 0.3428], ["H", 0.6667, 0.6667, 0.3428], ["H", 0.8333, 0.0, 0.3428], ["H", 0.6667, 0.1667, 0.3428], ["H", 0.8333, 0.5, 0.3428], ["H", 0.0, 0.8333, 0.3428], ["H", 0.0, 0.3333, 0.3428], ["Si", 0.9994, 0.5029, 0.9998], ["Si", 0.1673, 0.8355, 0.0011], ["Si", 0.9991, 0.0051, 0.0001], ["Si", 0.1689, 0.3346, 0.0012], ["Si", 0.3342, 0.6667, 0.0007], ["Si", 0.3302, 0.1668, 0.0001], ["Si", 0.5029, 0.5041, 0.9992], ["Si", 0.6699, 0.8399, 0.0004], ["Si", 0.4983, 0.0008, 0.9982], ["Si", 0.6704, 0.3348, 0.9983], ["Si", 0.8294, 0.6659, 0.9986], ["Si", 0.8336, 0.171, 0.0015], ["C", 0.1675, 0.6685, 0.0137], ["C", 0.3337, 0.0021, 0.0137], ["C", 0.166, 0.1674, 0.0147], ["C", 0.3356, 0.5011, 0.0142], ["C", 0.5001, 0.8355, 0.0132], ["C", 0.501, 0.3346, 0.0121], ["C", 0.6665, 0.6705, 0.0137], ["C", 0.8348, 0.0044, 0.0147], ["C", 0.6644, 0.1665, 0.0137], ["C", 0.8334, 0.5023, 0.014], ["C", 0.9985, 0.8353, 0.0125], ["C", 0.0022, 0.337, 0.014], ["Si", 0.1665, 0.6667, 0.0552], ["Si", 0.3339, 0.0007, 0.0551], ["Si", 0.1664, 0.1666, 0.0555], ["Si", 0.3341, 0.5002, 0.0553], ["Si", 0.5002, 0.834, 0.0548], ["Si", 0.5006, 0.3337, 0.0543], ["Si", 0.6664, 0.6671, 0.0549], ["Si", 0.8336, 0.0007, 0.0556], ["Si", 0.6658, 0.1665, 0.0549], ["Si", 0.8331, 0.5002, 0.0548], ["Si", 0.9993, 0.8334, 0.0546], ["Si", 0.0003, 0.334, 0.0553], ["C", 0.1667, 0.5, 0.0689], ["C", 0.3333, 0.8333, 0.0689], ["C", 0.1667, 1.0, 0.0689], ["C", 0.3333, 0.3333, 0.0689], ["C", 0.5, 0.6667, 0.0689], ["C", 0.5, 0.1667, 0.0689], ["C", 0.6667, 0.5, 0.0689], ["C", 0.8333, 0.8333, 0.0689], ["C", 0.6667, 1.0, 0.0689], ["C", 0.8333, 0.3333, 0.0689], ["C", 0.0, 0.6667, 0.0689], ["C", 0.0, 0.1667, 0.0689], ["Si", 0.1667, 0.5, 0.1104], ["Si", 0.3333, 0.8333, 0.1104], ["Si", 0.1667, 1.0, 0.1104], ["Si", 0.3333, 0.3333, 0.1104], ["Si", 0.5, 0.6667, 0.1104], ["Si", 0.5, 0.1667, 0.1104], ["Si", 0.6667, 0.5, 0.1104], ["Si", 0.8333, 0.8333, 0.1104], ["Si", 0.6667, 1.0, 0.1104], ["Si", 0.8333, 0.3333, 0.1104], ["Si", 0.0, 0.6667, 0.1104], ["Si", 0.0, 0.1667, 0.1104], ["C", 0.1667, 0.6667, 0.1243], ["C", 0.3333, 0.0, 0.1243], ["C", 0.1667, 0.1667, 0.1243], ["C", 0.3333, 0.5, 0.1243], ["C", 0.5, 0.8333, 0.1243], ["C", 0.5, 0.3333, 0.1243], ["C", 0.6667, 0.6667, 0.1243], ["C", 0.8333, 0.0, 0.1243], ["C", 0.6667, 0.1667, 0.1243], ["C", 0.8333, 0.5, 0.1243], ["C", 0.0, 0.8333, 0.1243], ["C", 0.0, 0.3333, 0.1243], ["Si", 0.1667, 0.6667, 0.1657], ["Si", 0.3333, 0.0, 0.1657], ["Si", 0.1667, 0.1667, 0.1657], ["Si", 0.3333, 0.5, 0.1657], ["Si", 0.5, 0.8333, 0.1657], ["Si", 0.5, 0.3333, 0.1657], ["Si", 0.6667, 0.6667, 0.1657], ["Si", 0.8333, 0.0, 0.1657], ["Si", 0.6667, 0.1667, 0.1657], ["Si", 0.8333, 0.5, 0.1657], ["Si", 0.0, 0.8333, 0.1657], ["Si", 0.0, 0.3333, 0.1657], ["C", 1.0, 0.5, 0.1793], ["C", 0.1667, 0.8333, 0.1793], ["C", 0.0, 0.0, 0.1793], ["C", 0.1667, 0.3333, 0.1793], ["C", 0.3333, 0.6667, 0.1793], ["C", 0.3333, 0.1667, 0.1793], ["C", 0.5, 0.5, 0.1793], ["C", 0.6667, 0.8333, 0.1793], ["C", 0.5, 1.0, 0.1793], ["C", 0.6667, 0.3333, 0.1793], ["C", 0.8333, 0.6667, 0.1793], ["C", 0.8333, 0.1667, 0.1793], ["Si", 1.0, 0.5, 0.2209], ["Si", 0.1667, 0.8333, 0.2209], ["Si", 0.0, 0.0, 0.2209], ["Si", 0.1667, 0.3333, 0.2209], ["Si", 0.3333, 0.6667, 0.2209], ["Si", 0.3333, 0.1667, 0.2209], ["Si", 0.5, 0.5, 0.2209], ["Si", 0.6667, 0.8333, 0.2209], ["Si", 0.5, 1.0, 0.2209], ["Si", 0.6667, 0.3333, 0.2209], ["Si", 0.8333, 0.6667, 0.2209], ["Si", 0.8333, 0.1667, 0.2209], ["C", 0.1667, 0.6667, 0.2347], ["C", 0.3333, 0.0, 0.2347], ["C", 0.1667, 0.1667, 0.2347], ["C", 0.3333, 0.5, 0.2347], ["C", 0.5, 0.8333, 0.2347], ["C", 0.5, 0.3333, 0.2347], ["C", 0.6667, 0.6667, 0.2347], ["C", 0.8333, 0.0, 0.2347], ["C", 0.6667, 0.1667, 0.2347], ["C", 0.8333, 0.5, 0.2347], ["C", 0.0, 0.8333, 0.2347], ["C", 0.0, 0.3333, 0.2347], ["H", 0.1667, 0.6667, 0.2582], ["H", 0.3333, 0.0, 0.2582], ["H", 0.1667, 0.1667, 0.2582], ["H", 0.3333, 0.5, 0.2582], ["H", 0.5, 0.8333, 0.2582], ["H", 0.5, 0.3333, 0.2582], ["H", 0.6667, 0.6667, 0.2582], ["H", 0.8333, 0.0, 0.2582], ["H", 0.6667, 0.1667, 0.2582], ["H", 0.8333, 0.5, 0.2582], ["H", 0.0, 0.8333, 0.2582], ["H", 0.0, 0.3333, 0.2582], ["O", 0.0009, 0.9842, 0.6373], ["O", 0.9342, 0.9407, 0.7427], ["O", 0.38, 0.8907, 0.9081], ["O", 0.9593, 0.5772, 0.8531], ["O", 0.8334, 0.1814, 0.9654], ["O", 0.0875, 0.7528, 0.8059], ["Be", 0.0611, 0.8899, 0.6511], ["O", 0.0656, 0.6747, 0.914], ["O", 0.6736, 0.8946, 0.7753], ["O", 0.9965, 0.0275, 0.9641], ["Be", 0.0105, 0.3346, 0.9074], ["O", 0.5249, 0.6191, 0.7508], ["Nb", 0.6521, 0.7185, 0.8868], ["O", 0.0186, 0.1891, 0.6834], ["O", 0.5005, 0.0158, 0.7317], ["Be", 0.6433, 0.1343, 0.7182], ["Be", 0.3224, 0.6401, 0.6698], ["O", 0.6637, 0.8323, 0.6364], ["Be", 0.5117, 0.9771, 0.9314], ["Nb", 0.2758, 0.883, 0.8186], ["Nb", 0.8079, 0.0235, 0.9368], ["O", 0.3011, 0.5202, 0.7883], ["O", 0.7614, 0.1402, 0.8543], ["O", 0.3176, 0.3435, 0.6824], ["O", 0.5111, 0.6979, 0.8179], ["O", 0.0246, 0.5143, 0.6355], ["O", 0.323, 0.8028, 0.6832], ["O", 0.165, 0.8382, 0.7384], ["O", 0.1773, 0.2558, 0.8188], ["Be", 0.6295, 0.4128, 0.8099], ["O", 0.6143, 0.3015, 0.8826], ["O", 0.9883, 0.4925, 0.9645], ["O", 0.3533, 0.1964, 0.6357], ["O", 0.8077, 0.6564, 0.9637], ["O", 0.7621, 0.5685, 0.8096], ["O", 0.7972, 0.7391, 0.8582], ["Nb", 0.3282, 0.515, 0.9364], ["Be", 0.3794, 0.2483, 0.6997], ["Be", 0.8281, 0.3364, 0.9502], ["O", 0.685, 0.5524, 0.6896], ["O", 0.3006, 0.1545, 0.9643], ["O", 0.244, 0.104, 0.7119], ["Be", 0.3272, 0.8519, 0.6494], ["O", 0.9706, 0.0735, 0.8615], ["Nb", 0.3662, 0.3838, 0.8429], ["O", 0.3312, 0.6506, 0.965], ["O", 0.4597, 0.3691, 0.7257], ["O", 0.4937, 0.2162, 0.6825], ["Be", 0.0229, 0.5178, 0.9298], ["Nb", 0.7009, 0.381, 0.6877], ["O", 0.6951, 0.2959, 0.7228], ["Be", 0.3374, 0.2123, 0.793], ["Nb", 0.9142, 0.6993, 0.832], ["Nb", 0.1958, 0.8526, 0.9248], ["O", 0.644, 0.2828, 0.8196], ["O", 0.9526, 0.9347, 0.8085], ["Be", 0.6691, 0.5713, 0.9461], ["O", 0.1542, 0.9997, 0.9146], ["Be", 0.6101, 0.4397, 0.8894], ["O", 0.6907, 0.3354, 0.9633], ["O", 0.2988, 0.5143, 0.8523], ["Be", 0.1656, 0.34, 0.6723], ["Nb", 0.1091, 0.0649, 0.841], ["O", 0.3491, 0.7046, 0.7417], ["Be", 0.9134, 0.1804, 0.862], ["Nb", 0.1006, 0.5108, 0.8478], ["Nb", 0.4701, 0.7133, 0.7797], ["Nb", 0.8712, 0.9854, 0.777], ["Nb", 0.3382, 0.8477, 0.7232], ["O", 0.244, 0.2217, 0.7685], ["O", 0.3379, 0.707, 0.637], ["O", 0.8933, 0.367, 0.919], ["O", 0.1114, 0.896, 0.8512], ["O", 0.4752, 0.6389, 0.9134], ["O", 0.1738, 0.8501, 0.6364], ["O", 0.466, 0.0096, 0.6376], ["O", 0.1869, 0.3345, 0.9653], ["O", 0.2894, 0.0642, 0.8084], ["O", 0.5369, 0.4923, 0.8649], ["Be", 0.4844, 0.175, 0.6495], ["O", 0.8064, 0.6766, 0.6375], ["O", 0.7821, 0.8569, 0.6856], ["O", 0.9512, 0.1849, 0.7758], ["O", 0.441, 0.994, 0.8523], ["O", 0.7223, 0.0868, 0.6957], ["O", 0.8896, 0.4387, 0.682], ["O", 0.4725, 0.6401, 0.685], ["O", 0.5288, 0.7925, 0.8698], ["O", 0.67, 0.5662, 0.9115], ["O", 0.4816, 0.9912, 0.963], ["O", 0.2874, 0.2078, 0.8625], ["Nb", 0.3997, 0.4959, 0.719], ["O", 0.6654, 0.039, 0.9185], ["Be", 0.3507, 0.3451, 0.6483], ["O", 0.0572, 0.4362, 0.8129], ["Nb", 0.1631, 0.3352, 0.7757], ["O", 0.1721, 0.8357, 0.9649], ["O", 0.2106, 0.4054, 0.7364], ["O", 0.7816, 0.8692, 0.9091], ["O", 0.9971, 0.1752, 0.9192], ["O", 0.1589, 0.4879, 0.918], ["Nb", 0.6645, 0.688, 0.665], ["Be", 0.0365, 0.4855, 0.667], ["Be", 0.417, 0.8584, 0.8739], ["O", 0.647, 0.3132, 0.6388], ["O", 0.0193, 0.3401, 0.8713], ["O", 0.384, 0.8447, 0.7926], ["O", 0.0344, 0.852, 0.6839], ["O", 0.1963, 0.3329, 0.6367], ["O", 0.5112, 0.5154, 0.9628], ["Be", 0.4165, 0.6873, 0.8453], ["O", 0.8311, 0.152, 0.6364], ["O", 0.3031, 0.3319, 0.9174], ["Nb", 0.6158, 0.1823, 0.8536], ["O", 0.6912, 0.8732, 0.9649], ["Nb", 0.8403, 0.0575, 0.6711], ["Nb", 0.0851, 0.9383, 0.719], ["Nb", 0.1702, 0.165, 0.9363], ["O", 0.497, 0.5002, 0.6367], ["O", 0.1799, 0.4963, 0.6787], ["O", 0.2787, 0.7306, 0.8491], ["O", 0.4609, 0.3619, 0.8079]]}, "structure_after_r2scan": {"lattice_angstrom": [[9.228, 5.328, 0.0], [-9.228, 5.328, 0.0], [0.0, 0.0, 45.6]], "sites_fractional": [["Si", 0.0051, 0.502, 0.6014], ["Si", 0.167, 0.8345, 0.5996], ["Si", 0.0003, 0.9973, 0.6014], ["Si", 0.1687, 0.3329, 0.6011], ["Si", 0.3333, 0.6708, 0.6011], ["Si", 0.3343, 0.17, 0.5994], ["Si", 0.5008, 0.5012, 0.6001], ["Si", 0.6661, 0.8342, 0.6006], ["Si", 0.4962, 0.0021, 0.6014], ["Si", 0.6671, 0.3321, 0.6028], ["Si", 0.8288, 0.6657, 0.6012], ["Si", 0.8339, 0.1645, 0.6003], ["C", 0.1681, 0.6692, 0.5865], ["C", 0.3324, 0.0021, 0.5863], ["C", 0.1653, 0.1653, 0.587], ["C", 0.3335, 0.5028, 0.5876], ["C", 0.5006, 0.8369, 0.5877], ["C", 0.5033, 0.3357, 0.5867], ["C", 0.6652, 0.6676, 0.5867], ["C", 0.8345, 0.9986, 0.5871], ["C", 0.6664, 0.1663, 0.5881], ["C", 0.8335, 0.4996, 0.589], ["C", 0.9981, 0.8307, 0.5874], ["C", 0.0009, 0.3324, 0.5876], ["Si", 0.167, 0.6671, 0.5456], ["Si", 0.3332, 0.0003, 0.5454], ["Si", 0.1659, 0.166, 0.5458], ["Si", 0.3331, 0.5007, 0.546], ["Si", 0.5001, 0.8342, 0.546], ["Si", 0.5012, 0.3339, 0.5457], ["Si", 0.6662, 0.6666, 0.5456], ["Si", 0.8338, 0.9996, 0.5458], ["Si", 0.6662, 0.1665, 0.5462], ["Si", 0.8329, 0.4996, 0.5466], ["Si", 0.9995, 0.8326, 0.5458], ["Si", 0.0004, 0.333, 0.5461], ["C", 0.1667, 0.5, 0.5321], ["C", 0.3333, 0.8333, 0.5321], ["C", 0.1667, 1.0, 0.5321], ["C", 0.3333, 0.3333, 0.5321], ["C", 0.5, 0.6667, 0.5321], ["C", 0.5, 0.1667, 0.5321], ["C", 0.6667, 0.5, 0.5321], ["C", 0.8333, 0.8333, 0.5321], ["C", 0.6667, 1.0, 0.5321], ["C", 0.8333, 0.3333, 0.5321], ["C", 0.0, 0.6667, 0.5321], ["C", 0.0, 0.1667, 0.5321], ["Si", 0.1667, 0.5, 0.4905], ["Si", 0.3333, 0.8333, 0.4905], ["Si", 0.1667, 1.0, 0.4905], ["Si", 0.3333, 0.3333, 0.4905], ["Si", 0.5, 0.6667, 0.4905], ["Si", 0.5, 0.1667, 0.4905], ["Si", 0.6667, 0.5, 0.4905], ["Si", 0.8333, 0.8333, 0.4905], ["Si", 0.6667, 1.0, 0.4905], ["Si", 0.8333, 0.3333, 0.4905], ["Si", 0.0, 0.6667, 0.4905], ["Si", 0.0, 0.1667, 0.4905], ["C", 0.1667, 0.6667, 0.4767], ["C", 0.3333, 0.0, 0.4767], ["C", 0.1667, 0.1667, 0.4767], ["C", 0.3333, 0.5, 0.4767], ["C", 0.5, 0.8333, 0.4767], ["C", 0.5, 0.3333, 0.4767], ["C", 0.6667, 0.6667, 0.4767], ["C", 0.8333, 0.0, 0.4767], ["C", 0.6667, 0.1667, 0.4767], ["C", 0.8333, 0.5, 0.4767], ["C", 0.0, 0.8333, 0.4767], ["C", 0.0, 0.3333, 0.4767], ["Si", 0.1667, 0.6667, 0.4353], ["Si", 0.3333, 0.0, 0.4353], ["Si", 0.1667, 0.1667, 0.4353], ["Si", 0.3333, 0.5, 0.4353], ["Si", 0.5, 0.8333, 0.4353], ["Si", 0.5, 0.3333, 0.4353], ["Si", 0.6667, 0.6667, 0.4353], ["Si", 0.8333, 0.0, 0.4353], ["Si", 0.6667, 0.1667, 0.4353], ["Si", 0.8333, 0.5, 0.4353], ["Si", 0.0, 0.8333, 0.4353], ["Si", 0.0, 0.3333, 0.4353], ["C", 1.0, 0.5, 0.4216], ["C", 0.1667, 0.8333, 0.4216], ["C", 0.0, 0.0, 0.4216], ["C", 0.1667, 0.3333, 0.4216], ["C", 0.3333, 0.6667, 0.4216], ["C", 0.3333, 0.1667, 0.4216], ["C", 0.5, 0.5, 0.4216], ["C", 0.6667, 0.8333, 0.4216], ["C", 0.5, 1.0, 0.4216], ["C", 0.6667, 0.3333, 0.4216], ["C", 0.8333, 0.6667, 0.4216], ["C", 0.8333, 0.1667, 0.4216], ["Si", 1.0, 0.5, 0.3801], ["Si", 0.1667, 0.8333, 0.3801], ["Si", 0.0, 0.0, 0.3801], ["Si", 0.1667, 0.3333, 0.3801], ["Si", 0.3333, 0.6667, 0.3801], ["Si", 0.3333, 0.1667, 0.3801], ["Si", 0.5, 0.5, 0.3801], ["Si", 0.6667, 0.8333, 0.3801], ["Si", 0.5, 1.0, 0.3801], ["Si", 0.6667, 0.3333, 0.3801], ["Si", 0.8333, 0.6667, 0.3801], ["Si", 0.8333, 0.1667, 0.3801], ["C", 0.1667, 0.6667, 0.3663], ["C", 0.3333, 0.0, 0.3663], ["C", 0.1667, 0.1667, 0.3663], ["C", 0.3333, 0.5, 0.3663], ["C", 0.5, 0.8333, 0.3663], ["C", 0.5, 0.3333, 0.3663], ["C", 0.6667, 0.6667, 0.3663], ["C", 0.8333, 0.0, 0.3663], ["C", 0.6667, 0.1667, 0.3663], ["C", 0.8333, 0.5, 0.3663], ["C", 0.0, 0.8333, 0.3663], ["C", 0.0, 0.3333, 0.3663], ["H", 0.1667, 0.6667, 0.3428], ["H", 0.3333, 0.0, 0.3428], ["H", 0.1667, 0.1667, 0.3428], ["H", 0.3333, 0.5, 0.3428], ["H", 0.5, 0.8333, 0.3428], ["H", 0.5, 0.3333, 0.3428], ["H", 0.6667, 0.6667, 0.3428], ["H", 0.8333, 0.0, 0.3428], ["H", 0.6667, 0.1667, 0.3428], ["H", 0.8333, 0.5, 0.3428], ["H", 0.0, 0.8333, 0.3428], ["H", 0.0, 0.3333, 0.3428], ["Si", 0.9983, 0.4996, 0.9998], ["Si", 0.1663, 0.8321, 0.001], ["Si", 0.9982, 0.0017, 0.0006], ["Si", 0.1678, 0.3315, 0.0013], ["Si", 0.3334, 0.6633, 0.0007], ["Si", 0.3297, 0.1639, 0.0006], ["Si", 0.5013, 0.4998, 0.9997], ["Si", 0.6687, 0.8359, 0.001], ["Si", 0.4968, 0.9973, 0.9982], ["Si", 0.6697, 0.3326, 0.9985], ["Si", 0.8285, 0.6627, 0.999], ["Si", 0.832, 0.1675, 0.0016], ["C", 0.1668, 0.6655, 0.0134], ["C", 0.3328, 0.9991, 0.0135], ["C", 0.1653, 0.165, 0.0148], ["C", 0.3343, 0.4982, 0.0142], ["C", 0.4991, 0.8325, 0.0131], ["C", 0.5003, 0.3316, 0.0123], ["C", 0.6654, 0.6674, 0.0139], ["C", 0.8338, 0.0016, 0.0147], ["C", 0.6633, 0.1639, 0.0134], ["C", 0.833, 0.4997, 0.014], ["C", 0.998, 0.8324, 0.0124], ["C", 0.001, 0.3338, 0.0138], ["Si", 0.1664, 0.6661, 0.0551], ["Si", 0.3337, 0.0, 0.0551], ["Si", 0.1662, 0.1662, 0.0557], ["Si", 0.3339, 0.4997, 0.0554], ["Si", 0.4999, 0.8333, 0.0549], ["Si", 0.5004, 0.333, 0.0546], ["Si", 0.6662, 0.6665, 0.0551], ["Si", 0.8335, 0.0004, 0.0557], ["Si", 0.6655, 0.166, 0.0549], ["Si", 0.8331, 0.4998, 0.0549], ["Si", 0.9993, 0.8329, 0.0547], ["Si", 0.0001, 0.3334, 0.0553], ["C", 0.1667, 0.5, 0.0689], ["C", 0.3333, 0.8333, 0.0689], ["C", 0.1667, 1.0, 0.0689], ["C", 0.3333, 0.3333, 0.0689], ["C", 0.5, 0.6667, 0.0689], ["C", 0.5, 0.1667, 0.0689], ["C", 0.6667, 0.5, 0.0689], ["C", 0.8333, 0.8333, 0.0689], ["C", 0.6667, 1.0, 0.0689], ["C", 0.8333, 0.3333, 0.0689], ["C", 0.0, 0.6667, 0.0689], ["C", 0.0, 0.1667, 0.0689], ["Si", 0.1667, 0.5, 0.1104], ["Si", 0.3333, 0.8333, 0.1104], ["Si", 0.1667, 1.0, 0.1104], ["Si", 0.3333, 0.3333, 0.1104], ["Si", 0.5, 0.6667, 0.1104], ["Si", 0.5, 0.1667, 0.1104], ["Si", 0.6667, 0.5, 0.1104], ["Si", 0.8333, 0.8333, 0.1104], ["Si", 0.6667, 1.0, 0.1104], ["Si", 0.8333, 0.3333, 0.1104], ["Si", 0.0, 0.6667, 0.1104], ["Si", 0.0, 0.1667, 0.1104], ["C", 0.1667, 0.6667, 0.1243], ["C", 0.3333, 0.0, 0.1243], ["C", 0.1667, 0.1667, 0.1243], ["C", 0.3333, 0.5, 0.1243], ["C", 0.5, 0.8333, 0.1243], ["C", 0.5, 0.3333, 0.1243], ["C", 0.6667, 0.6667, 0.1243], ["C", 0.8333, 0.0, 0.1243], ["C", 0.6667, 0.1667, 0.1243], ["C", 0.8333, 0.5, 0.1243], ["C", 0.0, 0.8333, 0.1243], ["C", 0.0, 0.3333, 0.1243], ["Si", 0.1667, 0.6667, 0.1657], ["Si", 0.3333, 0.0, 0.1657], ["Si", 0.1667, 0.1667, 0.1657], ["Si", 0.3333, 0.5, 0.1657], ["Si", 0.5, 0.8333, 0.1657], ["Si", 0.5, 0.3333, 0.1657], ["Si", 0.6667, 0.6667, 0.1657], ["Si", 0.8333, 0.0, 0.1657], ["Si", 0.6667, 0.1667, 0.1657], ["Si", 0.8333, 0.5, 0.1657], ["Si", 0.0, 0.8333, 0.1657], ["Si", 0.0, 0.3333, 0.1657], ["C", 1.0, 0.5, 0.1793], ["C", 0.1667, 0.8333, 0.1793], ["C", 0.0, 0.0, 0.1793], ["C", 0.1667, 0.3333, 0.1793], ["C", 0.3333, 0.6667, 0.1793], ["C", 0.3333, 0.1667, 0.1793], ["C", 0.5, 0.5, 0.1793], ["C", 0.6667, 0.8333, 0.1793], ["C", 0.5, 1.0, 0.1793], ["C", 0.6667, 0.3333, 0.1793], ["C", 0.8333, 0.6667, 0.1793], ["C", 0.8333, 0.1667, 0.1793], ["Si", 1.0, 0.5, 0.2209], ["Si", 0.1667, 0.8333, 0.2209], ["Si", 0.0, 0.0, 0.2209], ["Si", 0.1667, 0.3333, 0.2209], ["Si", 0.3333, 0.6667, 0.2209], ["Si", 0.3333, 0.1667, 0.2209], ["Si", 0.5, 0.5, 0.2209], ["Si", 0.6667, 0.8333, 0.2209], ["Si", 0.5, 1.0, 0.2209], ["Si", 0.6667, 0.3333, 0.2209], ["Si", 0.8333, 0.6667, 0.2209], ["Si", 0.8333, 0.1667, 0.2209], ["C", 0.1667, 0.6667, 0.2347], ["C", 0.3333, 0.0, 0.2347], ["C", 0.1667, 0.1667, 0.2347], ["C", 0.3333, 0.5, 0.2347], ["C", 0.5, 0.8333, 0.2347], ["C", 0.5, 0.3333, 0.2347], ["C", 0.6667, 0.6667, 0.2347], ["C", 0.8333, 0.0, 0.2347], ["C", 0.6667, 0.1667, 0.2347], ["C", 0.8333, 0.5, 0.2347], ["C", 0.0, 0.8333, 0.2347], ["C", 0.0, 0.3333, 0.2347], ["H", 0.1667, 0.6667, 0.2582], ["H", 0.3333, 0.0, 0.2582], ["H", 0.1667, 0.1667, 0.2582], ["H", 0.3333, 0.5, 0.2582], ["H", 0.5, 0.8333, 0.2582], ["H", 0.5, 0.3333, 0.2582], ["H", 0.6667, 0.6667, 0.2582], ["H", 0.8333, 0.0, 0.2582], ["H", 0.6667, 0.1667, 0.2582], ["H", 0.8333, 0.5, 0.2582], ["H", 0.0, 0.8333, 0.2582], ["H", 0.0, 0.3333, 0.2582], ["O", 0.9991, 0.978, 0.6375], ["O", 0.9415, 0.9049, 0.7455], ["O", 0.3789, 0.8691, 0.9084], ["O", 0.9675, 0.5571, 0.8543], ["O", 0.8292, 0.1741, 0.9651], ["O", 0.098, 0.7256, 0.8075], ["Be", 0.0621, 0.8837, 0.651], ["O", 0.064, 0.665, 0.9143], ["O", 0.6824, 0.8571, 0.7796], ["O", 0.9951, 0.0225, 0.9643], ["Be", 0.0088, 0.3221, 0.9085], ["O", 0.5329, 0.5996, 0.7505], ["Nb", 0.6607, 0.6988, 0.8886], ["O", 0.0175, 0.1793, 0.682], ["O", 0.5143, 0.9881, 0.7325], ["Be", 0.6454, 0.1139, 0.7164], ["Be", 0.3257, 0.6288, 0.6684], ["O", 0.6687, 0.83, 0.6369], ["Be", 0.5083, 0.9606, 0.9317], ["Nb", 0.2854, 0.8551, 0.819], ["Nb", 0.8051, 0.0144, 0.9377], ["O", 0.2993, 0.4834, 0.7873], ["O", 0.7674, 0.111, 0.8588], ["O", 0.3166, 0.3362, 0.6817], ["O", 0.5078, 0.6492, 0.8185], ["O", 0.0292, 0.5087, 0.6355], ["O", 0.3271, 0.7987, 0.6834], ["O", 0.1843, 0.8291, 0.7376], ["O", 0.2013, 0.2193, 0.8174], ["Be", 0.638, 0.3852, 0.8117], ["O", 0.613, 0.2716, 0.8858], ["O", 0.9868, 0.4863, 0.9644], ["O", 0.3529, 0.1921, 0.6353], ["O", 0.8054, 0.6499, 0.9641], ["O", 0.7702, 0.5428, 0.8112], ["O", 0.8067, 0.7153, 0.8603], ["Nb", 0.328, 0.5052, 0.937], ["Be", 0.3766, 0.2388, 0.6993], ["Be", 0.8263, 0.3326, 0.9503], ["O", 0.6818, 0.5372, 0.6886], ["O", 0.3005, 0.1496, 0.9647], ["O", 0.2361, 0.0939, 0.7107], ["Be", 0.329, 0.8465, 0.6492], ["O", 0.9893, 0.0565, 0.8612], ["Nb", 0.3807, 0.365, 0.8435], ["O", 0.3323, 0.6433, 0.9647], ["O", 0.4528, 0.3615, 0.7253], ["O", 0.4877, 0.2051, 0.6822], ["Be", 0.023, 0.5088, 0.93], ["Nb", 0.7007, 0.3671, 0.6858], ["O", 0.6912, 0.2742, 0.7203], ["Be", 0.3265, 0.1882, 0.7968], ["Nb", 0.9202, 0.6781, 0.8329], ["Nb", 0.1967, 0.8418, 0.9248], ["O", 0.6559, 0.2595, 0.8235], ["O", 0.9623, 0.893, 0.8115], ["Be", 0.6669, 0.5476, 0.9477], ["O", 0.1566, 0.992, 0.9148], ["Be", 0.6155, 0.4147, 0.8913], ["O", 0.6895, 0.3365, 0.9631], ["O", 0.3008, 0.4838, 0.8532], ["Be", 0.1624, 0.329, 0.6713], ["Nb", 0.1311, 0.0398, 0.8436], ["O", 0.3515, 0.6666, 0.74], ["Be", 0.9233, 0.1551, 0.8645], ["Nb", 0.1051, 0.487, 0.849], ["Nb", 0.4731, 0.6776, 0.7801], ["Nb", 0.8791, 0.9458, 0.7803], ["Nb", 0.3497, 0.8233, 0.7235], ["O", 0.2572, 0.1957, 0.767], ["O", 0.3388, 0.7009, 0.6368], ["O", 0.8925, 0.3582, 0.9191], ["O", 0.1294, 0.8701, 0.8538], ["O", 0.4793, 0.6223, 0.9138], ["O", 0.1753, 0.846, 0.6363], ["O", 0.4655, 0.0042, 0.6375], ["O", 0.1861, 0.3286, 0.9652], ["O", 0.2933, 0.0346, 0.8098], ["O", 0.5486, 0.4671, 0.8656], ["Be", 0.4796, 0.1656, 0.6492], ["O", 0.8078, 0.6707, 0.6372], ["O", 0.7856, 0.8443, 0.6856], ["O", 0.9593, 0.145, 0.7795], ["O", 0.4498, 0.9682, 0.8529], ["O", 0.721, 0.0689, 0.693], ["O", 0.8932, 0.4367, 0.682], ["O", 0.4712, 0.6302, 0.6845], ["O", 0.5352, 0.7663, 0.8696], ["O", 0.671, 0.5431, 0.913], ["O", 0.4797, 0.9845, 0.9627], ["O", 0.3042, 0.1889, 0.8639], ["Nb", 0.3883, 0.4838, 0.7175], ["O", 0.6612, 0.024, 0.9184], ["Be", 0.3516, 0.3402, 0.6475], ["O", 0.0612, 0.4111, 0.8146], ["Nb", 0.1673, 0.2999, 0.7734], ["O", 0.1711, 0.829, 0.9646], ["O", 0.1947, 0.3678, 0.7348], ["O", 0.7827, 0.8542, 0.9101], ["O", 0.9928, 0.1629, 0.9192], ["O", 0.1588, 0.4789, 0.9178], ["Nb", 0.6684, 0.6774, 0.6645], ["Be", 0.0392, 0.4803, 0.667], ["Be", 0.4215, 0.8317, 0.8745], ["O", 0.6475, 0.3072, 0.6391], ["O", 0.0206, 0.3182, 0.8726], ["O", 0.3895, 0.8123, 0.7923], ["O", 0.0349, 0.8365, 0.6836], ["O", 0.1975, 0.3298, 0.6362], ["O", 0.5078, 0.5033, 0.9632], ["Be", 0.4208, 0.6566, 0.846], ["O", 0.834, 0.1479, 0.636], ["O", 0.2994, 0.3203, 0.9173], ["Nb", 0.6235, 0.1559, 0.857], ["O", 0.6901, 0.8666, 0.9652], ["Nb", 0.8425, 0.0428, 0.6688], ["Nb", 0.0922, 0.92, 0.7188], ["Nb", 0.1699, 0.1545, 0.9369], ["O", 0.4979, 0.4961, 0.6365], ["O", 0.1827, 0.4888, 0.6791], ["O", 0.2875, 0.7046, 0.8498], ["O", 0.4722, 0.337, 0.8089]]}, "definitions": "The barrier for holes is the channel's valence edge less the insulator's, and that for electrons is the insulator's conduction edge less the channel's. By our own rule, the glass's valence edge passes over one filled level for every 20 anions, which in oxides usually puts it 0.2 to 0.7 eV under the highest, and with nitrogen can put it further. Its conduction edge passes over up to as many empty levels that are spread over fewer than ten atoms.", "run_times": ["r²SCAN and HSE06 on the channel's crystal (8 atoms): 8 s on 16 vCPUs (Intel Xeon).", "melt, quench and vibrations of the glass with PET-MAD, 6 runs (110 atoms): 2,568 to 3,094 s each on 4 vCPUs (AMD EPYC).", "r²SCAN relaxation of the glass in the DFT code, 6 runs (110 atoms): 156 to 408 s each on 16 vCPUs (AMD EPYC, Intel Xeon).", "levels of the glass in the DFT code, once with HSE06 and twice with dielectric-dependent PBE0, 6 runs (110 atoms): 236 to 438 s each on 16 vCPUs (AMD EPYC, Intel Xeon).", "melt and quench of the insulator on the channel with PET-MAD, 10 runs (290 atoms): 595 to 2,209 s each on 16 vCPUs (AMD EPYC, Intel Xeon).", "r²SCAN relaxation of the stack in the DFT code, 10 runs (386 atoms): 203 to 293 s each on 16 vCPUs (Intel Xeon)."]}